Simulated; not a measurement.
{"material": "amorphous SiO₂/largely crystalline HfO₂ with an oxide layer of 50% Sn and 50% Te", "family": "dipole layers between amorphous silica and largely crystalline hafnia", "design": {"dopant": "Sn", "codopant": "Te", "share": 50}, "added_cations_1e14_per_cm2": {"Sn": 3.63, "Te": 3.63}, "method": "Learned potentials made this structure. NEP89 quenched the two films, and PET-MAD relaxed them, and then, with every mass set to 25 u, melted the middle of the stack at 5000 K, held it at 3200 K for 4.5 ps, cooled it to 1400 K in 9 ps and then to 100 K, and relaxed it. r²SCAN at 500 eV (PAW, Γ point, dipole correction) then relaxed it for up to 12 steps, towards 0.12 eV/Å. Atoms tagged 0 stayed where the potentials put them, and those tagged 2 moved as one body. The undoped stacks' and crystalline oxides' values were calculated beforehand in the DFT code, with the same PAW files. A threshold shift is the vacuum step of a blank, which is the same stack with a layer of HfO₂, less this stack's.", "check_against_measurements": "This method missed its check: for six elements, differences between mean shifts were 0.32 V off, where 0.25 was allowed and predicting no change gives 0.44. That supports a large change's direction, and not its size. The other quantities are unchecked. No measured shift was compared for Sn. No measured shift was compared for Te.", "limits": "There is no silicon channel, gate metal or fixed charge, and the layer was put at the interface by hand. The potentials have no explicit long-range electrostatics. PET-MAD's energies favour large dipoles more than r²SCAN's do, so it probably exaggerates differences between layers. The slab's free faces can set its gap. The melt's height is fixed by an assumed volume for each oxide, which the added thickness mostly repeats.", "note": "This is one small glass. Its step scatters from glass to glass by 0.6 to 1.2 V, depending on the layer, so only the mean of many is a prediction. A state's shares are as the DFT code divides it among the atoms, and another division would give other shares.", "zero_of_the_shifts": "The blank only adds HfO₂ to HfO₂, which should shift nothing, yet its vacuum step lies 0.26 ± 0.05 V from that of the stack with no layer, for an unknown cause. So the zero of these shifts is unsure by about that much, and those from the blank were mostly more negative than the measured ones.", "threshold_shift_of_all_cells_V": {"mean": -0.39, "standard_error": 0.078, "cells": 126, "mean_from_the_stack_with_no_layer": -0.134}, "r2SCAN": {"vacuum_step_hafnia_less_silica_eV": -0.54, "slab_gap_eV": 2.695, "highest_filled_state_shares": {"O": 0.95, "Si": 0.0, "Hf": 0.04, "Sn": 0.0, "Te": 0.0}, "lowest_empty_state_shares": {"O": 0.53, "Si": 0.04, "Hf": 0.04, "Sn": 0.35, "Te": 0.04}, "threshold_shift_V": -1.12, "largest_force_left_eV_per_angstrom": 0.092, "dopants": {"Sn": {"effective_coordination_number": 4.95, "oxygen_bond_angstrom": 2.017, "share_of_its_oxygens_on_Si": 0.5, "share_of_its_oxygens_on_Hf": 0.45}, "Te": {"effective_coordination_number": 2.97, "oxygen_bond_angstrom": 1.884, "share_of_its_oxygens_on_Si": 0.17, "share_of_its_oxygens_on_Hf": 0.58}}, "Si_O_Si_bridges": 40, "oxygens_on_one_Si": 16, "O_O_bonds": 0}, "structure_from_the_learned_potentials": {"cell_angstrom": [10.5, 10.5, 30.0], "elements": "O O O O O O Si O O O O Si O Si O O O O O O Si Si O O O Si O O Si Si O O Si O O O Si Si O O O Si O Si O Si O O O O O Si Si Si O O Si Si O Si O Si O Si O O O Si O O O Si O Hf Hf O O Hf O Hf Hf O O Hf O O Hf O O O O O Hf Hf Hf O O O O O O Hf O Hf O O O Hf O Hf O Hf Hf Hf O O Hf O O O O O O Hf O O O O O O O O Hf O O O Hf Hf O O Hf Hf O O O O O Sn Sn Sn O Sn Te O O O Te Te O O O O O O Te O O O", "tags": "011100101001001010101011100101000010110010110100011001110010010011011101122211221122222221111111222122221222111221111121211112221121122121222111111111111111111111111111", "positions_angstrom": [[5.513, 0.102, 5.724], [9.856, 0.627, 10.132], [1.29, 5.006, 10.741], [6.199, 7.257, 10.609], [1.048, 9.253, 6.488], [4.401, 6.578, 8.612], [4.324, 3.431, 9.846], [0.268, 1.223, 5.683], [6.042, 8.908, 12.869], [9.171, 1.807, 7.669], [7.974, 6.078, 5.555], [4.376, 0.84, 16.949], [6.774, 4.021, 6.533], [9.333, 6.546, 8.296], [0.151, 10.484, 12.794], [2.059, 8.61, 8.801], [9.742, 8.319, 14.119], [5.366, 3.629, 8.615], [9.688, 6.497, 9.902], [2.837, 3.448, 9.174], [5.074, 7.717, 9.546], [8.251, 4.642, 6.333], [4.397, 4.493, 11.109], [8.102, 7.388, 12.349], [10.336, 6.21, 12.5], [6.03, 10.327, 8.738], [4.247, 4.987, 6.57], [6.292, 0.06, 10.282], [10.263, 1.562, 8.821], [2.373, 8.793, 10.33], [8.074, 7.434, 7.742], [4.642, 2.486, 6.316], [9.298, 1.867, 6.049], [9.106, 3.44, 5.611], [6.608, 2.561, 12.244], [2.879, 0.58, 6.223], [0.184, 9.644, 14.216], [0.42, 6.376, 10.995], [4.71, 0.629, 8.197], [7.489, 8.835, 5.628], [4.157, 0.675, 12.546], [4.408, 0.924, 6.607], [1.302, 7.777, 11.044], [3.217, 1.191, 11.312], [7.22, 0.104, 7.684], [7.695, 5.434, 15.756], [5.75, 8.758, 8.501], [9.016, 5.047, 7.723], [2.831, 7.26, 6.667], [2.05, 2.386, 11.402], [2.396, 10.351, 10.788], [1.318, 0.357, 6.603], [1.547, 7.996, 7.394], [1.575, 3.472, 10.217], [4.783, 2.214, 16.144], [9.989, 2.071, 16.978], [7.268, 7.373, 6.308], [4.265, 6.544, 6.99], [6.516, 4.384, 15.316], [5.257, 3.793, 7.002], [1.049, 0.831, 8.14], [6.518, 7.479, 12.179], [5.643, 7.14, 6.348], [7.098, 10.354, 6.073], [4.388, 1.925, 10.44], [3.904, 8.277, 10.547], [0.276, 7.023, 7.676], [9.566, 0.691, 11.756], [3.717, 4.484, 14.631], [0.252, 2.988, 9.435], [8.124, 0.929, 5.411], [9.228, 6.963, 13.42], [2.882, 6.707, 13.073], [0.425, 1.854, 24.158], [0.426, 7.108, 24.157], [5.678, 3.007, 24.58], [1.688, 8.975, 14.438], [8.884, 0.247, 17.245], [9.18, 8.258, 24.581], [9.177, 9.693, 23.053], [8.017, 7.729, 17.92], [3.926, 6.705, 17.453], [2.171, 8.256, 24.583], [7.425, 7.11, 24.162], [7.425, 0.604, 22.572], [3.925, 0.604, 22.57], [2.176, 4.442, 23.06], [5.676, 8.258, 24.589], [9.176, 5.816, 24.53], [3.575, 2.439, 20.382], [4.359, 8.283, 14.91], [8.875, 6.735, 19.539], [7.501, 0.244, 20.407], [2.246, 3.479, 19.3], [5.367, 3.201, 19.545], [6.33, 7.026, 19.186], [7.429, 3.33, 22.765], [3.926, 5.855, 22.575], [0.429, 5.847, 22.577], [5.376, 10.127, 16.617], [0.427, 3.321, 22.768], [3.925, 7.106, 24.161], [5.673, 0.566, 24.527], [2.175, 9.691, 23.052], [9.603, 2.346, 11.992], [0.426, 8.571, 22.758], [2.179, 5.814, 24.531], [5.677, 4.447, 23.056], [0.2, 4.261, 18.946], [4.091, 0.326, 20.355], [7.538, 1.812, 17.131], [5.675, 9.695, 23.058], [9.18, 4.445, 23.059], [9.015, 3.336, 18.241], [0.177, 10.172, 18.251], [10.422, 0.003, 15.574], [0.217, 5.733, 20.351], [5.631, 4.632, 20.925], [2.174, 3.003, 24.588], [1.29, 7.025, 19.161], [3.926, 3.329, 22.771], [9.25, 9.808, 20.971], [9.102, 4.628, 20.983], [3.25, 4.787, 16.541], [1.339, 1.708, 19.163], [9.175, 0.564, 24.525], [3.927, 8.578, 22.772], [0.425, 0.597, 22.573], [6.132, 1.679, 20.46], [5.727, 9.75, 20.944], [7.425, 5.856, 22.577], [8.637, 4.723, 16.856], [7.389, 5.579, 20.431], [9.176, 3.006, 24.585], [5.674, 5.816, 24.53], [2.176, 10.103, 20.831], [7.426, 1.86, 24.154], [0.363, 0.286, 20.224], [7.425, 8.578, 22.771], [2.174, 0.561, 24.524], [3.925, 1.856, 24.156], [6.228, 9.238, 15.147], [7.81, 9.611, 18.681], [1.926, 4.722, 20.839], [5.869, 6.268, 13.041], [6.37, 0.588, 14.335], [4.525, 1.214, 18.509], [6.632, 2.365, 15.446], [4.212, 5.24, 12.928], [1.259, 1.261, 17.092], [2.873, 0.334, 16.566], [6.212, 0.5, 12.217], [8.222, 3.419, 12.727], [7.94, 9.288, 16.187], [4.012, 9.038, 19.045], [8.63, 5.878, 14.462], [4.332, 7.214, 19.234], [3.262, 8.545, 13.434], [8.169, 0.098, 12.205], [8.956, 1.488, 19.455], [7.052, 6.823, 16.354], [9.87, 7.538, 17.15], [8.377, 2.605, 14.406], [1.579, 5.887, 16.533], [1.239, 7.584, 17.34], [3.976, 4.28, 18.446], [2.152, 3.18, 17.104], [7.232, 4.047, 19.056]]}, "structure_after_r2SCAN": {"cell_angstrom": [10.5, 10.5, 30.0], "elements": "O O O O O O Si O O O O Si O Si O O O O O O Si Si O O O Si O O Si Si O O Si O O O Si Si O O O Si O Si O Si O O O O O Si Si Si O O Si Si O Si O Si O Si O O O Si O O O Si O Hf Hf O O Hf O Hf Hf O O Hf O O Hf O O O O O Hf Hf Hf O O O O O O Hf O Hf O O O Hf O Hf O Hf Hf Hf O O Hf O O O O O O Hf O O O O O O O O Hf O O O Hf Hf O O Hf Hf O O O O O Sn Sn Sn O Sn Te O O O Te Te O O O O O O Te O O O", "tags": "011100101001001010101011100101000010110010110100011001110010010011011101122211221122222221111111222122221222111221111121211112221121122121222111111111111111111111111111", "positions_angstrom": [[5.513, 0.102, 5.724], [9.819, 0.602, 10.087], [1.307, 5.016, 10.702], [6.169, 7.191, 10.558], [1.048, 9.253, 6.488], [4.401, 6.578, 8.612], [4.325, 3.416, 9.836], [0.268, 1.223, 5.683], [6.0, 8.844, 12.785], [9.171, 1.807, 7.669], [7.974, 6.078, 5.555], [4.148, 0.767, 16.676], [6.774, 4.021, 6.533], [9.333, 6.546, 8.296], [0.142, 10.384, 12.686], [2.059, 8.61, 8.801], [9.61, 8.262, 14.028], [5.366, 3.629, 8.615], [9.692, 6.497, 9.893], [2.837, 3.448, 9.174], [5.057, 7.723, 9.534], [8.251, 4.642, 6.333], [4.432, 4.481, 11.072], [8.077, 7.298, 12.235], [10.344, 6.179, 12.466], [6.03, 10.327, 8.738], [4.247, 4.987, 6.57], [6.315, 0.068, 10.263], [10.263, 1.562, 8.821], [2.364, 8.815, 10.323], [8.074, 7.434, 7.742], [4.642, 2.486, 6.316], [9.298, 1.867, 6.049], [9.106, 3.44, 5.611], [6.583, 2.506, 12.198], [2.879, 0.58, 6.223], [0.101, 9.54, 14.098], [0.433, 6.374, 10.971], [4.71, 0.629, 8.197], [7.489, 8.835, 5.628], [4.128, 0.648, 12.525], [4.408, 0.924, 6.607], [1.297, 7.789, 11.034], [3.2, 1.193, 11.306], [7.22, 0.104, 7.684], [7.557, 5.316, 15.559], [5.75, 8.758, 8.501], [9.016, 5.047, 7.723], [2.831, 7.26, 6.667], [2.051, 2.404, 11.405], [2.362, 10.376, 10.759], [1.318, 0.357, 6.603], [1.547, 7.996, 7.394], [1.578, 3.475, 10.212], [4.665, 2.148, 15.951], [9.787, 1.944, 16.833], [7.268, 7.373, 6.308], [4.265, 6.544, 6.99], [6.442, 4.262, 14.962], [5.257, 3.793, 7.002], [1.049, 0.831, 8.14], [6.495, 7.419, 12.117], [5.643, 7.14, 6.348], [7.098, 10.354, 6.073], [4.374, 1.909, 10.426], [3.906, 8.322, 10.527], [0.276, 7.023, 7.676], [9.538, 0.638, 11.709], [3.58, 4.376, 14.505], [0.25, 2.98, 9.443], [8.124, 0.929, 5.411], [9.174, 6.886, 13.332], [2.862, 6.63, 12.931], [0.192, 1.658, 23.911], [0.193, 6.913, 23.909], [5.445, 2.811, 24.332], [1.554, 8.771, 14.338], [8.707, 0.116, 17.104], [8.946, 8.063, 24.334], [8.944, 9.498, 22.805], [7.814, 7.574, 17.74], [3.703, 6.565, 17.261], [1.938, 8.061, 24.335], [7.192, 6.914, 23.914], [7.192, 0.409, 22.324], [3.692, 0.409, 22.322], [1.943, 4.247, 22.812], [5.443, 8.062, 24.342], [8.943, 5.62, 24.282], [3.37, 2.292, 20.176], [4.247, 8.116, 14.8], [8.654, 6.573, 19.336], [7.267, 0.051, 20.198], [2.038, 3.309, 19.094], [5.134, 3.049, 19.291], [6.091, 6.88, 18.968], [7.196, 3.135, 22.518], [3.693, 5.66, 22.327], [0.196, 5.652, 22.33], [5.168, 10.05, 16.415], [0.194, 3.126, 22.52], [3.692, 6.911, 23.914], [5.44, 0.371, 24.279], [1.942, 9.496, 22.804], [9.594, 2.282, 11.98], [0.193, 8.376, 22.511], [1.946, 5.619, 24.284], [5.444, 4.252, 22.808], [0.013, 4.117, 18.723], [3.863, 0.167, 20.106], [7.344, 1.685, 17.018], [5.442, 9.499, 22.81], [8.946, 4.249, 22.811], [8.807, 3.189, 18.107], [-0.02, 10.012, 18.052], [10.305, -0.084, 15.425], [-0.002, 5.566, 20.136], [5.412, 4.447, 20.686], [1.941, 2.808, 24.34], [1.081, 6.87, 18.955], [3.693, 3.134, 22.523], [9.035, 9.617, 20.73], [8.868, 4.428, 20.714], [2.986, 4.693, 16.364], [1.139, 1.534, 18.942], [8.942, 0.368, 24.278], [3.694, 8.382, 22.525], [0.192, 0.402, 22.326], [5.877, 1.457, 20.108], [5.496, 9.559, 20.695], [7.192, 5.661, 22.33], [8.417, 4.562, 16.687], [7.154, 5.414, 20.206], [8.943, 2.81, 24.337], [5.441, 5.62, 24.282], [1.952, 9.926, 20.594], [7.193, 1.665, 23.907], [0.143, 0.13, 20.036], [7.192, 8.383, 22.523], [1.941, 0.366, 24.276], [3.692, 1.661, 23.908], [6.084, 9.121, 15.021], [7.601, 9.446, 18.486], [1.698, 4.545, 20.618], [5.848, 6.235, 13.009], [6.308, 0.494, 14.245], [4.132, 1.094, 18.244], [6.532, 2.264, 15.308], [4.218, 5.182, 12.891], [1.062, 1.14, 16.874], [2.664, 0.319, 16.163], [6.184, 0.458, 12.183], [8.198, 3.326, 12.709], [7.777, 9.158, 16.033], [3.801, 8.889, 18.784], [8.579, 5.782, 14.346], [4.1, 7.078, 19.032], [3.148, 8.45, 13.363], [8.148, 0.052, 12.181], [8.758, 1.32, 19.276], [6.876, 6.688, 16.143], [9.661, 7.406, 16.962], [8.33, 2.445, 14.339], [1.33, 5.808, 16.302], [1.013, 7.473, 17.158], [3.736, 4.153, 18.241], [1.922, 3.058, 16.877], [6.987, 3.9, 18.819]]}, "run_times": ["melt and quench of 2 cells with the learned potential PET-MAD, 64 runs (168 atoms): 2,907 to 5,144 s each on 4 vCPUs (AMD EPYC).", "r²SCAN relaxation, 128 runs (168 atoms): 144 to 926 s each on 16 vCPUs (AMD EPYC, Intel Xeon).", "HSE06 single point, 4 runs (168 atoms): 432 to 620 s each on 16 vCPUs (AMD EPYC)."]}